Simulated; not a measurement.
{"formula": "FeB", "space_group": "Pnma", "property": "Bader charges", "method": {"name": "r²SCAN, with Bader's analysis of the density", "program": "our DFT code", "known_error": "In our tests on over 100 crystals, our DFT code's and VASP's mean charges of an element differed by 0.01 e in the median, and by about 0.3 e at most, in perchlorates, where our DFT code's match a calculation with all the electrons."}, "notes": ["A Bader charge is not an oxidation state: in a salt it's usually smaller, and in an alloy it also counts how the atoms share the space.", "Our own script averages the atoms' charges, and gives any maximum of the density on a bond between two like atoms of a non-metal or metalloid to those atoms.", "Electrons between the atoms, as in an electride, count as an atom's unless the density has a maximum there.", "The remaining notes are on the crystal's structure and ground state.", "A real form can lie above another if it is made at high pressure or temperature. DFT can also misrank two forms, as r²SCAN puts rutile above anatase, and hcp Co above bcc.", "r²SCAN puts the magnetic metals Cr, Fe and Co too low in energy beside many of their compounds, so one that has been made can seem unstable, most of all where that element is among its competing phases.", "r²SCAN can give a metal moments that are too large, or that the real one lacks, and can choose the wrong order."], "caution": "The crystal's structure or ground state is in some doubt; see the notes after the results.", "values": {"mean_charges_e": {"Fe": 0.55, "B": -0.55}, "mean_basin_volumes_Å3": {"Fe": 8.9, "B": 7.4}}, "structure": {"cell": {"a": 5.488, "b": 2.926, "c": 4.05}, "sites": [["Fe", "4c", 0.1806, 0.25, 0.1207], ["B", "4c", 0.0357, 0.25, 0.6156]], "relaxed_in": "r²SCAN", "starting_structure": "a measured one from the Crystallography Open Database"}, "ground_state": {"method": "r²SCAN", "program": "our DFT code", "energy_above_hull_meV_per_atom": 20, "magnetic_order": "antiferromagnetic"}, "notes_on_the_results": {"notes": ["The remaining notes are on the crystal's structure and ground state.", "The crystal lies 20 meV per atom above another structure of this formula, one from the Materials Project in space group Cmcm.", "In its magnetic order, a distortion strains the crystal by up to 0.3% and shifts atoms by up to 0.04 Å, which is averaged out in the structure that is given."]}, "run_times": {"this_property": ["Our DFT code, r²SCAN single point with Bader charges (16 atoms, 648 k-points, spin-polarised): 73 s on 16 vCPUs (Intel Xeon)."]}}